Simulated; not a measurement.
{"series": "Monolayers with Pt on the site of a cation beside H as an adatom", "what_changes": "the host", "about": "These values are gathered from the members' own records, and the series may have further members that aren't given here. A pair of members is compared in the methods that have both. The methods disagree on it if two put it in opposite orders, each by more than any stated margin, and it's otherwise too close to tell if one is within that margin. Signs are counted likewise. A percentage is null where the mean size is within the margin. Agreement between methods doesn't show that they're right.", "quantities": [{"quantity": "the neutral defect's formation energy, with every element from its own phase, in eV", "methods_and_checks": ["Plane-wave DFT, of single defects or pairs in free-standing monolayers, in cells of 72 to 252 sites at Γ, with no spin–orbit coupling. Each charge's lowest shape and spin was searched for, and charged cells are corrected to a lone defect. HSE06, r²SCAN+rVV10 and rev-vdW-DF2 are relaxed on their own lattices. The screened hybrid, whose exact exchange follows the sheet's screening, is a single point on HSE06's structure. X_Y is X on a site of Y, v a vacancy, ad an adatom and i an interstitial. The levels missed their lab check, by about 15% of the gap against 12 that were measured on substrates, and ordered those no better than chance. HSE06's type of doping was right in 24 of 26 cases. No formation energy was checked against a measurement."], "members": [{"member": "Pt_Mo–H_ad in MoS₂", "note": "Its reservoir is a metal that HSE06 suits poorly.", "HSE06": 4.44, "r²SCAN+rVV10": 4.41, "rev-vdW-DF2": 4.41}, {"member": "Pt_W–H_ad in WSe₂", "note": "Its reservoir is a metal that HSE06 suits poorly.", "HSE06": 3.4, "r²SCAN+rVV10": 3.4, "rev-vdW-DF2": 3.37}, {"member": "Pt_Mo–H_ad in MoSe₂", "note": "Its reservoir is a metal that HSE06 suits poorly.", "HSE06": 3.52, "r²SCAN+rVV10": 3.59, "rev-vdW-DF2": 3.56}, {"member": "Pt_Mo–H_ad in MoTe₂", "note": "Its reservoir is a metal that HSE06 suits poorly.", "HSE06": 1.74, "r²SCAN+rVV10": 1.96, "rev-vdW-DF2": 1.99}, {"member": "Pt_Pd–H_ad in PdSe₂", "note": "Its reservoir is a metal that HSE06 suits poorly.", "HSE06": 1.01, "r²SCAN+rVV10": 0.91, "rev-vdW-DF2": 0.97}], "agreement": {"margin": 0.1, "all methods": {"on_each_member's_sign": {"agree": 5, "disagree": 0}, "on_each_pair's_order": {"agree": 10, "disagree": 0}}, "r²SCAN+rVV10 against HSE06": {"on_each_member's_sign": {"agree": 5, "disagree": 0}, "on_each_pair's_order": {"agree": 10, "disagree": 0}, "mean_difference": 0.032, "mean_absolute_difference_as_percent_of_the_mean_size": 3.0, "mean_absolute_difference_in_changes_between_members_as_percent_of_their_mean_size": 8.6}, "rev-vdW-DF2 against HSE06": {"on_each_member's_sign": {"agree": 5, "disagree": 0}, "on_each_pair's_order": {"agree": 10, "disagree": 0}, "mean_difference": 0.038, "mean_absolute_difference_as_percent_of_the_mean_size": 2.8, "mean_absolute_difference_in_changes_between_members_as_percent_of_their_mean_size": 7.5}}}, {"quantity": "the (+1/0) level, in eV above the middle of each method's own gap"}, {"quantity": "the (0/-1) level, in eV above the middle of each method's own gap"}]}